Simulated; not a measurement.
{"formula": "Ba8Nb7O24", "space_group": "P3m1", "property": "magnetic moments under pressure", "method": {"name": "r²SCAN, from cells of slightly less and more volume with the shape and atoms relaxed, at 0 K", "program": "dft", "known_error": "In our tests of r²SCAN on three strongly magnetic metals, the net moment's fall with pressure was within 12% of the measured one in two of them, but three times too small in YFe₂, and in 29 crystals whose d ln m/d ln V was 1 or more, another meta-GGA found no magnetic order in half, and typically differed by a factor of two in the rest."}, "notes": ["The remaining notes are on the crystal's structure and ground state.", "Without a U, r²SCAN can turn an insulating oxide or halide with moments into a metal.", "r²SCAN can give a metal moments that are too large, or that the real one lacks, and can choose the wrong order."], "caution": "The crystal's structure or ground state is in some doubt; see the notes after the results.", "values": {"log_moment_slope_with_log_volume": null, "hydrostatic_bulk_modulus_GPa": 124}, "structure": {"cell": {"a": 5.858, "c": 19.001}, "sites": [["Ba", "1a", 0, 0, 0], ["Ba", "1a", 0, 0, 0.2234], ["Ba", "1a", 0, 0, 0.6032], ["Ba", "1b", "1/3", "2/3", 0.099], ["Ba", "1b", "1/3", "2/3", 0.487], ["Ba", "1b", "1/3", "2/3", 0.7192], ["Ba", "1c", "2/3", "1/3", 0.3511], ["Ba", "1c", "2/3", "1/3", 0.8641], ["Nb", "1a", 0, 0, 0.4146], ["Nb", "1a", 0, 0, 0.7925], ["Nb", "1b", "1/3", "2/3", 0.291], ["Nb", "1b", "1/3", "2/3", 0.919], ["Nb", "1c", "2/3", "1/3", 0.1576], ["Nb", "1c", "2/3", "1/3", 0.5352], ["Nb", "1c", "2/3", "1/3", 0.6683], ["O", "3d", 0.1641, 0.8359, 0.8435], ["O", "3d", 0.1674, 0.8326, 0.3551], ["O", "3d", 0.49, 0.51, 0.968], ["O", "3d", 0.4968, 0.5032, 0.2345], ["O", "3d", 0.505, 0.495, 0.6016], ["O", "3d", 0.8296, 0.1704, 0.114], ["O", "3d", 0.8362, 0.1638, 0.4759], ["O", "3d", 0.837, 0.163, 0.7247]], "relaxed_in": "r²SCAN", "starting_structure": "a calculated one from the Materials Project"}, "ground_state": {"method": "r²SCAN", "program": "dft", "energy_above_hull_meV_per_atom": 32, "magnetic_order": "ferromagnetic", "kind_of_order_is_decided_in_this_method": false}, "notes_on_the_results": {"notes": ["With 2% less and more volume (steps of 0.02 in ln V), and the shape and atoms relaxed, in the same magnetic order, the pressure changes by +2.62 and −2.34 GPa, which is a bulk modulus of 124 GPa. Each 1% of volume changes a by 0.31% and c by 0.38%.", "The moments are too weak for a slope, at 0.009 μB per atom. From the squeezed cell to the stretched one, the integral of the spin density's size is 0.003, 0.009 and 0.019 μB per atom.", "The remaining notes are on the crystal's structure and ground state.", "The magnetic order is undecided, since the lowest states are too close to rank with confidence.", "The ground state's Fermi level lies about 1.2 eV above a gap of about 1.9 eV, with 3 electrons between them for every 39 atoms."]}, "run_times": {"this_property": ["r²SCAN relaxation in a fixed cell, 6 runs (39 atoms, 225 k-points, spin-polarised): from 3.5 min (5 steps) to 13 min (10 steps) on 16 vCPUs, summing to 41 min."]}}